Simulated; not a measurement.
{"formula": "ZrTaN", "space_group": "P4/nmm", "property": "electric field gradients and quadrupole couplings", "method": {"name": "r²SCAN", "program": "dft", "known_error": "In our tests on 74 crystals, 83 quadrupole couplings of various elements lay typically 10% from the measured ones, and within 25% four times in five, though small ones can be far off."}, "notes": ["The gradients are for atoms at rest. Vzz is the tensor's principal value of largest size. A coupling is the size of eQVzz/h, for the isotope's tabulated quadrupole moment Q (Stone, IAEA, INDC(NDS)-0833, 2021).", "Spin–orbit coupling is left out, which can move the gradients at and beside Ta. In our tests it moved some heavy elements' by next to nothing, and Bi's in Bi₂Se₃ by over half."], "caution": "Some of these results are doubtful; see the notes after them.", "structure": {"origin_choice": 2, "cell": {"a": 3.34, "c": 7.779}, "sites": [["Zr", "2c", 0.25, 0.25, 0.1442], ["Ta", "2c", 0.25, 0.25, 0.5878], ["N", "2c", 0.25, 0.25, 0.859]], "relaxed_in": "r²SCAN", "starting_structure": "a calculated one from the Alexandria database"}, "values": {"sites": {"Zr": {"Vzz_1e21_V_per_m2": -8.87, "asymmetry": 0.0, "isotope": "91Zr", "quadrupole_coupling_size_MHz": 37.8, "highest_NQR_line_MHz": 11.3}, "Ta": {"Vzz_1e21_V_per_m2": -9.24, "asymmetry": 0.0, "isotope": "181Ta", "quadrupole_coupling_size_MHz": 708, "highest_NQR_line_MHz": 152}, "N": {"Vzz_1e21_V_per_m2": -2.23, "asymmetry": 0.0, "Vzz_axis": "along c (along its bonds to Ta and Zr)", "isotope": "14N", "quadrupole_coupling_size_MHz": 1.1, "highest_NQR_line_MHz": 0.827}}}, "ground_state": {"method": "r²SCAN", "program": "dft", "energy_above_hull_meV_per_atom": 33, "magnetic_order": "none"}, "notes_on_the_results": {"notes": ["By Löwdin's projections, N's p orbital along the axis of Vzz holds 1.45 electrons, and the two across it 1.39 each on average. These counts move charge from anions to cations, so they compare only between sites with like neighbours, and to about 0.03 electron. In our tests an imbalance of under 0.2 electron followed the gradient poorly.", "At Zr and Ta, a coarser mesh of k-points may change the gradient by up to a quarter, or by 0.04 × 10²¹ V/m² where it is small."]}, "run_times": {"this_property": ["r²SCAN single point with electric field gradients (6 atoms, 4,536 k-points): 8 s on 16 vCPUs (AMD EPYC).", "r²SCAN single point with electric field gradients (6 atoms, 2,250 k-points): 13 s on 4 vCPUs (AMD EPYC).", "r²SCAN single point (6 atoms, 968 k-points): 8 s on 4 vCPUs (AMD EPYC).", "Together these used 3.5 vCPU-minutes."]}}